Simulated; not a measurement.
{"formula": "YRh5In4", "space_group": "P4/mmm", "property": "optical response and colour of a metal", "method": {"name": "r²SCAN", "program": "dft", "known_error": "In our tests on 21 metals, its reflectance near 633 nm missed the measured one by 4 percentage points in the median, but by 19 to 28 in copper, TiN and AuAl₂, and in an earlier test by 38 in VN."}, "notes": ["The spectrum is that of independent particles, without local fields or spin–orbit coupling. The free electrons' damping isn't calculated, but taken as 0.1 eV. The transitions between bands are smeared by 0.1 eV, and their lifetimes, which would smooth peaks and dips, are left out.", "A reflectance is a flat surface's at normal incidence, and the colour is that of its mirror reflection in daylight. They and ε are means over polarisations. The film is free-standing and has that mean ε, and the sunlight is AM1.5G. The sphere is far smaller than the wavelength, and a value for a range is a mean over photon energy.", "The lowest plasmon is taken as the first energy at which ε₁ rises through zero with an ε₂ under 2, or under 5 if that zero is sharp. The strongest peak of energy loss can lie far higher. Over 8 eV ε₁ often grazes zero, so the plasmon can be many eV wide, and another zero could have counted. Its energy hasn't been tested against measurement."], "values": {"unscreened_plasma_energy_of_free_electrons_eV": 3.87, "least_unscreened_plasma_energy_over_polarisations_eV": 3.18, "polarisation_of_plasmon_and_onset": "across c", "lowest_plasmon_eV": 12.34, "interband_onset_eV": null, "reflectance_percent": {"450 nm": 46, "550 nm": 47, "633 nm": 50, "650 nm": 50}, "permittivity_at_633_nm": {"ε1": 0.54, "ε2": 16}, "interband_ε2": {"0.5 eV": 43, "0.75 eV": 36, "1 eV": 31, "1.25 eV": 22, "1.5 eV": 18, "2 eV": 16, "3 eV": 9.6, "5 eV": 11}, "colour_CIELAB": {"L*": 75, "a*": 1, "b*": 3, "C*": 3}, "sunlight_absorbed_by_an_opaque_piece_percent": 46, "daylight_through_a_10_nm_film_percent": 30, "width_of_hyperbolic_range_eV": 0.0, "absorption_of_a_small_sphere_in_water_um2_per_um3": {"400 to 700 nm": 19, "700 to 1350 nm": 6.9}, "mean_interband_ε2_from_800_to_2500_nm": 30}, "structure": {"cell": {"a": 3.278, "c": 15.928}, "sites": [["Y", "1a", 0, 0, 0], ["Rh", "1d", 0.5, 0.5, 0.5], ["Rh", "2h", 0.5, 0.5, 0.1098], ["Rh", "2h", 0.5, 0.5, 0.3046], ["In", "2g", 0, 0, 0.2061], ["In", "2g", 0, 0, 0.402]], "relaxed_in": "r²SCAN", "starting_structure": "a calculated one from the Alexandria database"}, "ground_state": {"method": "r²SCAN", "program": "dft", "energy_above_hull_meV_per_atom": 67, "magnetic_order": "none"}, "notes_on_the_results": {"notes": ["The free electrons' plasma energy is 3.87 eV (4.2 across c and 3.2 along c). The plasmon is given for light polarised across c, where the crystal conducts best. That polarisation's ε₁ first rises through zero at 1.64 eV, but with an ε₂ of 16 that is too damped to count as a plasmon. The lowest zero that is sharp, or has little loss, is the plasmon at 12.34 eV.", "Up to 8 eV, the mean ε₂ of the transitions between bands has local peaks of 11 at 4.9 eV and 9.4 at 6.6 eV. For light polarised across c, the ε₂ of the transitions between bands is already over 1 at 0.3 eV, the lowest energy that is looked at, so no onset is given. A clear window, in which it stays under 1 just above the plasmon, is looked for only where the plasmon lies under 5 eV.", "At 633 nm, by axis, ε is 1.6 + 16i across c and −1.6 + 15i along c. Depending on the polarisation, it reflects 49% across c and 52% along c, a contrast of 3 points.", "The absorption of a small sphere of it in water has no strong, clear peak between 0.5 and 5 eV, but rises to 43 μm² per μm³ by 5 eV. The sphere's plasmon needs ε₁ near −3.5 and a small ε₂.", "From 1.64 eV to 2.17 eV, ε₁ is negative for one polarisation and positive for another, and that is the widest of several such stretches. But to count as hyperbolic it has to be larger in size than ε₂ in both, and no such range is 0.05 eV wide. Within that stretch it comes nearest at 1.89 eV, where ε is 1.7 + 16i across c and −1.7 + 16i along c."]}, "run_times": {"this_property": ["r²SCAN single point with independent-particle optics (10 atoms, 507 k-points, 159 bands, k·p interpolation between the k-points): 78 s on 4 vCPUs (AMD EPYC)."]}}